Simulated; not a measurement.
{"formula": "Li2V(CO3)(PO4)", "space_group": "P2_1", "property": "refractive index and optical absorption", "method": {"name": "r²SCAN+U by independent particles, moved to HSE06's gap, without excitons, local fields, phonons or spin–orbit coupling", "program": "dft", "known_error": "We have no test on magnets, and in our tests on 54 other crystals with direct gaps over 1.2 eV, it missed the refractive index measured below the gap by 3% on average."}, "notes": ["In a magnet one shift for all transitions is crude, and those within an ion's own shell, which colour many such crystals, are missing.", "The onsets share the error of HSE06's gap. In our tests on seven magnetic oxides of Ti or V, HSE06's gap was 0.9 to 2.2 eV wider than the measured one.", "Coordinates of k are in the reciprocal axes of the conventional cell.", "The remaining notes are on the crystal's structure and ground state.", "In our tests on oxides, the gap in r²SCAN with a U missed measured ones by 0.5 eV on average, and was about as often too wide as too narrow.", "r²SCAN+U can choose the wrong magnetic order, or give one to a crystal that really has none."], "caution": "The crystal's structure or ground state is in some doubt; see the notes after the results.", "values": {"refractive_index_at_long_wavelengths": 1.66, "electronic_permittivity": 2.76, "refractive_index_at_589_nm": 1.68, "refractive_index_at_589_nm_by_polarisation": {"at 35° from a": 1.64, "along b": 1.65, "at 29° from c": 1.76}, "birefringence_at_long_wavelengths": 0.109, "birefringence_at_589_nm": 0.12, "abbe_number": 41, "onset_of_direct_absorption_at_1_per_μm_eV": 3.52, "onset_above_band_gap_eV": 0.11, "onset_of_direct_absorption_at_10_per_μm_eV": 5.46, "direct_absorption_at_589_nm_per_μm": 0, "efficiency_of_an_ideal_solar_cell_0.5_μm_thick_by_direct_absorption_percent": 1.1}, "structure": {"cell": {"a": 4.987, "b": 6.343, "c": 8.32, "beta": 95.89}, "sites": [["Li", "2a", 0.2015, 0, 0.1017], ["Li", "2a", 0.2712, 0.284, 0.7258], ["V", "2a", 0.202, 0.4853, 0.3226], ["C", "2a", 0.3285, 0.4952, 0.0458], ["P", "2a", 0.2695, 0.9894, 0.4161], ["O", "2a", 0.0763, 0.4836, 0.0712], ["O", "2a", 0.1346, 0.0094, 0.5711], ["O", "2a", 0.1533, 0.806, 0.3068], ["O", "2a", 0.2089, 0.1812, 0.303], ["O", "2a", 0.4135, 0.4687, 0.9108], ["O", "2a", 0.4257, 0.4576, 0.5449], ["O", "2a", 0.4906, 0.5298, 0.177]], "relaxed_in": "r²SCAN+U (U = 1 eV on V)", "starting_structure": "a calculated one from the Materials Project"}, "ground_state": {"method": "r²SCAN+U", "program": "dft", "energy_above_hull_meV_per_atom": 25, "magnetic_order": "ferromagnetic", "kind_of_order_is_decided_in_this_method": false}, "notes_on_the_results": {"notes": ["Every transition is moved up by 1.64 eV, which makes the least direct gap 3.50 eV, as in HSE06. The band gap in HSE06 is 3.40 eV, and without phonons nothing is absorbed between the two.", "The transition across r²SCAN+U's least direct gap, at a point near k = (0.13, 0, −0.37), is forbidden or nearly so: its Kane energy 2|p|²/m is under 0.01 eV. No transition at that point up to 3.0 eV higher has a mean Kane energy of 1 eV.", "The polarisations' onsets lie close together: their spread, from where one reaches 1 per μm to where all do, is 0.03 eV.", "Up to 11 eV, the mean ε₂, smoothed by 0.1 eV, has peaks of 0.76 at 5.6 eV, 1.2 at 7.2 eV, 2.5 at 8.4 eV and 3.3 at 9.7 eV.", "The remaining notes are on the crystal's structure and ground state.", "The magnetic order is undecided, since the lowest states are too close to rank with confidence.", "The gap depends on the order: in r²SCAN+U and on the same k-points, another state, with opposed spins and no net moment, has a gap that is 0.13 eV wider."]}, "run_times": {"this_property": ["HSE06 single point with band energies (24 atoms, 30 k-points, bands at 9 k-points, spin-polarised): 1.8 min on 16 vCPUs (Intel Xeon).", "r²SCAN+U single point with independent-particle optics (24 atoms, 160 k-points, 40-point k-mesh for the optics, 144 bands, k·p interpolation between the k-points, spin-polarised): 2.0 min on 16 vCPUs (Intel Xeon).", "r²SCAN+U single point with independent-particle optics (24 atoms, 160 k-points, 1 k-point for the optics, 43 empty bands, spin-polarised): 2.1 min on 16 vCPUs (Intel Xeon).", "Together these used 94 vCPU-minutes."]}}